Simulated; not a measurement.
{"formula": "Ba2ZnP2", "space_group": "Ibam", "property": "band gap under pressure", "method": {"name": "r²SCAN+rVV10, from cells of slightly less and more volume with the shape and atoms relaxed, at 0 K", "program": "dft", "known_error": "In our tests of r²SCAN on nine mostly stiff crystals without moments, the gap's dE/d ln V was on average 1.0 eV from the measured one and its dE/dP 7 meV per GPa, though a soft crystal's error per GPa can be many times that."}, "caution": "The crystal's structure or ground state is in some doubt; see the notes after the results.", "values": {"gap_slope_with_pressure_meV_per_GPa": -62.2, "gap_slope_with_log_volume_eV": 2.9, "least_direct_gap_slope_with_log_volume_eV": 2.34, "hydrostatic_bulk_modulus_GPa": 46.7}, "structure": {"cell": {"a": 6.747, "b": 13.142, "c": 6.366}, "sites": [["Ba", "8j", 0.1922, 0.36, 0], ["Zn", "4a", 0, 0, 0.25], ["P", "8j", 0.1978, 0.1052, 0]], "relaxed_in": "r²SCAN+rVV10", "starting_structure": "a calculated one, made by putting other elements into a structure from the Materials Project or the Crystallography Open Database and relaxing it with the learned potential PET-OMat"}, "ground_state": {"method": "r²SCAN+rVV10", "program": "dft", "energy_above_hull_meV_per_atom": 0, "band_gap_eV": 0.84, "magnetic_order": "none"}, "notes_on_the_results": {"notes": ["With 2% less and more volume (steps of 0.02 in ln V), and the shape and atoms relaxed, the pressure changes by +0.98 and −0.89 GPa, which is a bulk modulus of 46.7 GPa. Each 1% of volume changes a by 0.34%, b by 0.34% and c by 0.33%.", "The r²SCAN+rVV10 gap changes by −60 meV when squeezed and by +56 meV when stretched, so dE/d ln V is 2.90 eV and dE/dP is −62.2 meV per GPa.", "The least direct gap changes by −49 meV when squeezed and by +45 meV when stretched, so its dE/d ln V is 2.34 eV and its dE/dP is −50.1 meV per GPa.", "The remaining notes are on the crystal's structure and ground state.", "At its size, the gap in r²SCAN+rVV10 is typically 20 to 40% too narrow, by our tests, and can be under half the real one."]}, "run_times": {"this_property": ["r²SCAN+rVV10 relaxation in a fixed cell, 6 runs (10 atoms, 128 k-points): from 6 s (2 steps) to 17 s (4 steps) on 16 vCPUs (AMD EPYC), summing to 61 s.", "r²SCAN+rVV10 single point with band energies, 3 runs (10 atoms, 75 k-points): from 7 s (bands at 48 k-points) to 9 s (bands at 38 k-points) on 16 vCPUs (AMD EPYC), summing to 23 s.", "Together these used 22 vCPU-minutes."]}}